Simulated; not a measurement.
{"formula": "Cs2PtTe2", "space_group": "Immm", "property": "refractive index and optical absorption", "method": {"name": "r²SCAN+rVV10 by independent particles, moved to HSE06's gap, without excitons, local fields, phonons or spin–orbit coupling", "program": "dft", "known_error": "In our tests on 54 crystals with direct gaps over 1.2 eV, it missed the refractive index measured below the gap by 3% on average, while Abbe numbers were about a quarter too high, and absorption near the edge was often only half the measured."}, "notes": ["If p, d or f levels of Pt and Te form a band edge, spin–orbit coupling mixes them, which can brighten a weak or forbidden transition, though not one that parity forbids, and can shrink the spread between polarisations.", "The onsets share the error of HSE06's gap. In our tests on nine compounds of Pd, Pt or Ir without moments, none an oxide, fluoride or chloride, HSE06 missed the measured gap by 0.3 eV on average, either way.", "Coordinates of k are in the reciprocal axes of the conventional cell.", "The remaining notes are on the crystal's structure and ground state.", "Without spin–orbit coupling, a narrow gap in r²SCAN+rVV10 of a compound of Sb, Te, Hg or Tl can be too wide as well as too narrow."], "values": {"refractive_index_at_long_wavelengths": 2.51, "electronic_permittivity": 6.32, "refractive_index_at_589_nm": 2.86, "refractive_index_at_589_nm_by_polarisation": {"along a": 3.4, "along b": 2.8, "along c": 2.27}, "birefringence_at_long_wavelengths": 0.696, "birefringence_at_589_nm": 1.127, "abbe_number": null, "onset_of_direct_absorption_at_1_per_μm_eV": 2.42, "onset_above_band_gap_eV": 0.65, "onset_of_direct_absorption_at_10_per_μm_eV": 2.79, "direct_absorption_at_589_nm_per_μm": 0, "efficiency_of_an_ideal_solar_cell_0.5_μm_thick_by_direct_absorption_percent": 9.7}, "structure": {"cell": {"a": 4.032, "b": 8.308, "c": 11.183}, "sites": [["Cs", "4i", 0, 0, 0.3001], ["Pt", "2b", 0, 0.5, 0.5], ["Te", "4g", 0, 0.2083, 0]], "relaxed_in": "r²SCAN+rVV10", "starting_structure": "a calculated one, made by putting other elements into a structure from the Materials Project or the Crystallography Open Database and relaxing it with the learned potential PET-OMat"}, "ground_state": {"method": "r²SCAN+rVV10", "program": "dft", "energy_above_hull_meV_per_atom": 0, "magnetic_order": "none"}, "notes_on_the_results": {"notes": ["Every transition is moved up by 0.63 eV, which makes the least direct gap 2.34 eV, as in HSE06. The band gap in HSE06 is 1.77 eV, and without phonons nothing is absorbed between the two.", "The transition across r²SCAN+rVV10's least direct gap, at the zone-boundary point k = (0.5, 0.5, 0.5), is weak: its Kane energy 2|p|²/m is 0.04 eV, as a mean over polarisations (0.13 along a, 0.00 along b and 0.00 along c). The first transition at that point whose mean Kane energy is 1 eV or more lies 1.25 eV higher.", "Some polarisation reaches 1 per μm at 2.41 eV, and at 2.51 eV all of them do, a spread of 0.10 eV. By axis, it is first reached at 2.41 eV along a, 2.41 eV along b and 2.51 eV along c.", "Up to 9 eV, the mean ε₂, smoothed by 0.1 eV, has peaks of 9.7 at 3.2 eV and 7.8 at 5.1 eV.", "The mean index rises by 0.4900 from 656 to 486 nm, for an Abbe number of 3.8, which doesn't count, since the crystal absorbs at or near those wavelengths.", "Sunlight (AM1.5G) offers 20.4 mA/cm² above the band gap of 1.77 eV, of which a film 500 nm thick on a mirror, with no reflection at its front, absorbs 7.3 by direct transitions. With only the radiative loss of a perfect absorber with that gap, a film's efficiency would be 9.7%. With so indirect a gap a real film also absorbs with a phonon's help, as silicon does, and could be far more efficient."]}, "run_times": {"this_property": ["HSE06 single point with band energies (5 atoms, 128 k-points, bands at 3 k-points): 21 s on 16 vCPUs (AMD EPYC).", "r²SCAN+rVV10 single point with independent-particle optics (5 atoms, 96 k-points, 48-point k-mesh for the optics, 72 bands, k·p interpolation between the k-points): 38 s on 4 vCPUs (Intel Xeon).", "r²SCAN+rVV10 single point with independent-particle optics (5 atoms, 96 k-points, 1 k-point for the optics, 17 empty bands): 29 s on 4 vCPUs (Intel Xeon).", "Together these used 10 vCPU-minutes."]}}